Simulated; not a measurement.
{"formula": "C12H16N2O4S", "space_group": "C2", "property": "relaxed structure and formation energy", "method": {"name": "r²SCAN+rVV10", "program": "dft", "known_error": "On molecular and organic crystals with hydrogen in our tests, none with a Hubbard U, it put 14 formation energies 0.1 eV per atom below their measured enthalpies, and made volumes 5% too small, on average. Its competing phases and elements may have used any of our builds. Put on one zero, their energies agreed within 0.13 meV per atom in nine of ten, but about one magnetic run in fifty ended in another state."}, "notes": ["The hull is built from a list of measured and predicted phases of these elements, in the same method. Most of those were relaxed by a learned potential and then loosely by DFT, which in a few left the potential's cell as it was.", "The formation energy leaves out zero-point energy, which matters with so much hydrogen, and in our tests those of compounds rich in N–H bonds lay 0.06 to 0.19 eV per atom below their measured enthalpies.", "The cohesive energy is relative to free atoms, and not to free molecules.", "An organic compound can lie far above the hull and still keep, since its bonds change only over high barriers.", "The groups are judged by their atoms' distances, and leave out bonds to metals.", "A label such as C1 counts that element's sites, in the structure's order.", "The formation energy is relative to graphite, H₂ molecules, O₂ molecules, N₂ molecules and orthorhombic S₈.", "Our list of phases has no other structure of this formula, so none was compared.", "In a crystal of molecules, the gap in r²SCAN+rVV10 was typically 35 to 45% narrower than by G₀W₀ in our tests."], "values": {"formation_energy_eV_per_atom": -0.337, "energy_above_hull_meV_per_atom": 148, "cohesive_energy_eV_per_atom": 4.74, "band_gap_eV": 4.04, "gap_is_direct": true, "least_direct_gap_eV": 4.04, "density_g_per_cm3": 1.48, "volume_Å3_per_atom": 9.12, "magnetic_order": "none", "covalent_groups_of_non_metals_per_formula_unit": {"C6H8N": 2, "SO4": 1}, "dimensions_of_bonding": 0, "is_polar": true, "nearest_neighbours_Å": {"H–N": 1.03, "C–H": 1.08, "C–C": 1.39, "O–S": 1.47}, "neighbours": {"C1, C2, C3, C4, C5, C6, C7, C8, C9 and C11": "1 H at 1.08 to 1.09 Å and 2 C at 1.39 Å (C–C–C 119 to 120°)", "C10 and C12": "2 C at 1.39 Å and 1 N at 1.44 to 1.45 Å", "H1, H2, H3, H4, H5, H6, H7, H8, H9 and H10": "1 C at 1.08 to 1.09 Å", "H11, H12, H13 and H14": "1 N at 1.04 to 1.06 Å, facing 1 O at 1.60 to 1.73 Å (N–H···O 163 to 179°)", "H15 and H16": "1 N at 1.03 to 1.04 Å, facing 1 O at 1.92 to 1.98 Å (N–H···O 141 to 143°)", "O1, O2, O3 and O4": "1 S at 1.47 to 1.49 Å", "N1 and N2": "3 H at 1.03 to 1.06 Å and 1 C at 1.44 to 1.45 Å", "S": "4 O (1 at 1.47, 2 at 1.48 and 1 at 1.49 Å)"}, "lowest_mixture_of_other_formulas": [{"formula": "H2O", "space_group": "R-3", "share_of_atoms": 0.343, "formation_energy_eV_per_atom": -1.067, "structure_is_from": "the Materials Project"}, {"formula": "C", "share_of_atoms": 0.343}, {"formula": "(NH4)2S", "space_group": "Fm-3m", "share_of_atoms": 0.314, "formation_energy_eV_per_atom": -0.377, "structure_is_from": "OQMD"}], "energy_above_that_mixture_meV_per_atom": 148}, "structure": {"cell": {"a": 28.813, "b": 6.085, "c": 7.309, "beta": 94.5}, "sites": [["C", "4c", 0.0313, -0.0275, 0.3029], ["C", "4c", 0.0534, 0.1601, 0.2438], ["C", "4c", 0.0564, 0.5634, 0.838], ["C", "4c", 0.0577, 0.7984, 0.3785], ["C", "4c", 0.0758, 0.3751, 0.7671], ["C", "4c", 0.0849, 0.7368, 0.8997], ["C", "4c", 0.1017, 0.175, 0.2605], ["C", "4c", 0.1059, 0.8111, 0.3953], ["C", "4c", 0.1237, 0.3587, 0.7598], ["C", "4c", 0.1275, 0, 0.3366], ["C", "4c", 0.1329, 0.7234, 0.8906], ["C", "4c", 0.1516, 0.5337, 0.8217], ["H", "4c", -0.0063, 0.9604, 0.2903], ["H", "4c", 0.019, 0.5766, 0.8443], ["H", "4c", 0.0331, 0.2951, 0.1825], ["H", "4c", 0.0408, 0.6516, 0.4248], ["H", "4c", 0.0537, 0.2405, 0.7163], ["H", "4c", 0.0701, 0.8834, 0.9559], ["H", "4c", 0.1193, 0.32, 0.2137], ["H", "4c", 0.127, 0.6762, 0.4523], ["H", "4c", 0.1396, 0.2121, 0.7082], ["H", "4c", 0.1556, 0.8577, 0.9354], ["H", "4c", 0.1911, 0.012, 0.4933], ["H", "4c", 0.1904, 0.148, 0.2893], ["H", "4c", 0.1928, 0.8758, 0.2911], ["H", "4c", 0.2101, 0.4825, 0.68], ["H", "4c", 0.219, 0.6558, 0.8551], ["H", "4c", 0.215, 0.3921, 0.8999], ["O", "4c", 0.2118, 0.0062, 0.7071], ["O", "4c", 0.2159, 0.496, 0.4468], ["O", "4c", 0.221, 0.3137, 0.1548], ["O", "4c", 0.2207, 0.7102, 0.1694], ["N", "4c", 0.1776, 0.0112, 0.3547], ["N", "4c", 0.2016, 0.5146, 0.8128], ["S", "4c", 0.2365, 0.5079, 0.2689]], "relaxed_in": "r²SCAN+rVV10", "before_relaxation": {"source": "a measured one from the Crystallography Open Database", "space_group": "C2", "cell": {"a": 29.267, "b": 6.271, "c": 7.445, "beta": 95.61}, "sites": [["C", "4c", 0.0355, 0, 0.2904], ["C", "4c", 0.0576, 0.1736, 0.2273], ["C", "4c", 0.0593, 0.5446, 0.8167], ["C", "4c", 0.0603, 0.8365, 0.3679], ["C", "4c", 0.0803, 0.3709, 0.75], ["C", "4c", 0.0853, 0.7163, 0.881], ["C", "4c", 0.1055, 0.1835, 0.244], ["C", "4c", 0.1071, 0.8399, 0.384], ["C", "4c", 0.1277, 0.3652, 0.7477], ["C", "4c", 0.1297, 0.0171, 0.3231], ["C", "4c", 0.1328, 0.7136, 0.8769], ["C", "4c", 0.153, 0.536, 0.8105], ["H", "4c", 0.0026, 0.9947, 0.2796], ["H", "4c", 0.0265, 0.5468, 0.8187], ["H", "4c", 0.04, 0.2891, 0.1713], ["H", "4c", 0.0446, 0.7158, 0.4123], ["H", "4c", 0.0621, 0.2517, 0.7044], ["H", "4c", 0.0707, 0.838, 0.9287], ["H", "4c", 0.1211, 0.305, 0.2007], ["H", "4c", 0.1243, 0.7214, 0.4369], ["H", "4c", 0.1424, 0.2423, 0.7023], ["H", "4c", 0.151, 0.8337, 0.9197], ["H", "4c", 0.189, 0.0074, 0.4568], ["H", "4c", 0.1887, 0.142, 0.3031], ["H", "4c", 0.1897, 0.9169, 0.2821], ["H", "4c", 0.2093, 0.4804, 0.7049], ["H", "4c", 0.2134, 0.6592, 0.8226], ["H", "4c", 0.2144, 0.4493, 0.8948], ["O", "4c", 0.2139, 0.0107, 0.6947], ["O", "4c", 0.2149, 0.5193, 0.4407], ["O", "4c", 0.22, 0.3379, 0.1601], ["O", "4c", 0.2232, 0.7181, 0.1696], ["N", "4c", 0.1792, 0.0213, 0.3433], ["N", "4c", 0.2025, 0.5307, 0.808], ["S", "4c", 0.236, 0.5205, 0.2723]]}}, "measured": ["Measured at 290 K: a = 29.267 Å, b = 6.271 Å, c = 7.445 Å and β = 95.61° (CrystEngComm, 2011; COD 7205999). The relaxed volume is 6.1% smaller. In the measured cell, the relaxed fractional coordinates put every atom but H within 0.26 Å of its measured place, and every H within 0.41 Å. A measured place of H is often rough, above all where it was found with X-rays, which hardly see H and put it too near the atom that it is bonded to."], "notes_on_the_results": {"notes": ["DFT reaches this structure both by itself and after a learned potential has taken the relaxation's first steps. No distortion of lower symmetry was looked for, except any that an order of spins or orbitals brings, so the crystal may be unstable against one.", "Its volume ends 6% smaller than in the measured structure from which it began. The calculation leaves out thermal and zero-point expansion.", "The strongest bonds, judged by their lengths, form separate C₆H₈N and SO₄ groups, and the shortest contact between those is H–O at 1.60 Å. Between atoms other than H it is O–N at 2.65 Å.", "No moments survive from a start with parallel spins.", "The band gap is direct, at the zone-boundary point k = (1, 0, 0). Here k is in the reciprocal axes of the conventional cell."]}, "run_times": {"relaxation_and_ground_state": ["The learned potential PET-MAD, first guess at the structure, which DFT may not use (70 atoms): 36 s on 4 vCPUs (Intel Xeon).", "r²SCAN+rVV10 single point, 2 runs (70 atoms, 15 k-points, spin-polarised): 14 to 19 s each on 16 vCPUs.", "r²SCAN+rVV10 relaxation, 4 runs (70 atoms): from 27 s (15 k-points, 9 steps) to 51 s (15 k-points, 12 steps) on 16 vCPUs, summing to 2.5 min.", "r²SCAN+rVV10 single point with band energies, 2 runs (70 atoms, 25 k-points): 22 s (bands at 25 k-points) and 41 s (bands at 44 k-points) on 16 vCPUs.", "Together these used 69 vCPU-minutes."]}}